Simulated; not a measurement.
{"formula": "RbYO2", "space_group": "R-3m", "property": "point defect", "of": {"defect": "Rb vacancy"}, "method": {"name": "HSE06 supercell at one k-point, with the atoms held where r²SCAN left them after a search in PBEsol, and corrected for its size", "program": "VASP 6.6.1, with our DFT code for the band gap and the permittivities, and pydefect 0.10.1 for the correction", "known_error": "This sort of defect wasn't checked systematically, but donors' levels deeper than 0.1 eV were 0.3 eV from measured ones on average, and anion vacancies' 0.5 eV; it binds localised holes less deeply than our study in r²SCAN, by up to 2 eV in the widest gaps."}, "notes": ["Charges from +1 to −1 were calculated, in a supercell of 48 atoms whose images lie 9.7 Å apart. There, at one mean-value k-point, away from Γ, VASP relaxed six defect structures with PBEsol, and then, with r²SCAN, the best at each charge that the defect held. A relaxation stops, often at its first step in the second functional, once it is predicted to gain under 4 meV more in the first or 8 meV in the second, and that gain is counted. One that runs out of steps may have up to 50 meV left. The size correction (after Kumagai and Oba) uses a static permittivity of 9.9 to 16.1 by axis.", "The remaining notes are on the crystal's structure and ground state.", "The gap in r²SCAN is typically 20 to 30% too narrow, by our tests."], "caution": "Some of these results are doubtful; see the notes after them.", "structure": {"cell": {"a": 3.482, "c": 19.517}, "sites": [["Rb", "3a", 0, 0, 0], ["Y", "3b", 0, 0, 0.5], ["O", "6c", 0, 0, 0.2253]], "relaxed_in": "r²SCAN", "starting_structure": "a calculated one from the Materials Project"}, "values": {"host_band_gap_eV": 5.16, "stable_charges": [0, -1], "further_charges_may_be_stable": true, "transition_levels": [{"charges": "0/-1", "above_valence_band_eV": null, "below_conduction_band_eV": null}]}, "ground_state": {"method": "r²SCAN", "program": "our DFT code", "energy_above_hull_meV_per_atom": 0, "magnetic_order": "none"}, "notes_on_the_results": {"notes": ["VASP then ran HSE06 on two of the defect's structures and on the perfect cell, with the atoms held. Those are the states that were stable in r²SCAN or might become so, and the hybrid hasn't tested any other charge. The valence-band top is the perfect cell's highest level, moved by r²SCAN's step from its k-point to the true top, and the gap of 5.2 eV is HSE06's by our DFT code.", "As the Fermi level rises through the gap, the defect's charge goes from 0 to −1. (0/−1) isn't settled: at a charge of 0, the study in r²SCAN, with self-interaction taken out, traps its hole, and the hybrid binds it less than that study does, and by under 0.6 eV if at all, on a structure from that study. It isn't known whether the defect can turn positive.", "Counting from the valence-band top, the study from r²SCAN's energies, in the same gap, has (0/−1) at 0.88 eV. That study's energy at a charge of 0 isn't plain r²SCAN's, whose self-interaction tends to spread a carrier. The trapped hole's energy is taken from its orbital, as calculated in the same structure without that carrier.", "At a charge of −1, its 6 nearest O (at first 2.91 Å away) move about 0.1 Å outwards, and its 6 nearest Rb (at first 3.48 Å away) move about 0.15 Å inwards.", "With self-interaction taken out, the study in r²SCAN traps a hole 0.88 eV from the valence-band top, at a charge of 0. Methods can differ by half an eV or more on such a carrier, even on one structure.", "These further numbers aren't settled. A state at a charge of 0 isn't counted, since a carrier is bound less than in r²SCAN with its self-interaction taken out. If it is counted, then by HSE06's own states, at 0 and −1, (0/−1) lies 0.49 eV above the valence-band top.", "No starting structure put a second hole into the first one's distortion, so a state with two may lie lower than any here, which would deepen its level or add one.", "HSE06 often makes so wide a gap too narrow, by a few tenths of an eV or, in the widest, by over 2 eV, so levels may lie further from one edge or both than is given, and one just inside the true gap may be missed.", "Another form of this crystal is 2 meV per atom lower, so this one may be unstable to a distortion that this supercell can't hold."]}, "run_times": {"this_property": ["Our DFT code, r²SCAN single point (4 atoms, 196 k-points): 5 s on 4 vCPUs (AMD EPYC).", "Our DFT code, HSE06 single point with band energies (4 atoms, 81 k-points, bands at 2 k-points): 13 s on 16 vCPUs (AMD EPYC).", "Our DFT code, r²SCAN single point with band energies (4 atoms, 432 k-points, bands at 4 k-points): 6 s on 4 vCPUs (AMD EPYC).", "Our DFT code, r²SCAN DFPT Γ-point phonons, permittivity and Born charges with their ground state (4 atoms, 196 k-points, further k-points of its own for the field's response): 11 s on 4 vCPUs (AMD EPYC 9R45).", "pydefect, finite-size charge corrections, 9 runs: 2 to 3 s each on 4 vCPUs, summing to 19 s.", "Its runs, timed or not, include those on the perfect crystal, and the semilocal search for the defect's structures."]}}